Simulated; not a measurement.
{"formula": "Ca2NiPd3Ga4", "space_group": "P-4m2", "property": "orbital make-up of the electronic states", "method": {"name": "r²SCAN, with Löwdin's projections of the states", "program": "our DFT code", "known_error": "In our tests on 61 crystals, our DFT code and VASP agreed within 0.05 eV on a centre and 1 point on a share nine times in ten, but another choice of orbitals often changes a share by 10 to 60% of itself, and typically moves a centre by 0.1 eV, or by 0.3 for an early metal's d and 0.7 for a metal's p."}, "notes": ["Our DFT code projects the states on free atoms' orbitals, made orthogonal by Löwdin's method, and our own script averages over energy, so counts and shares are approximate.", "A shell's centre is the mean energy of the middle 80% of its filled states, over all its element's atoms, and its marks are the means around their 10% and 90% points. Its count includes its share of the bonds, so a formally empty shell has one too.", "Energies are from the Fermi level, and states are counted down to −12 eV, or −17 for Ga 4s and Ga 4p. A shell may have gaps between its marks, so its centre is a mean and needn't be a level. Weight in a distant band can pull a mark far out, and the centre too.", "Densities of states are of both spins, and are converged to about 5%, except beside narrow peaks and in dips. Those at the Fermi level are averaged over about 0.1 eV, so beside a steep edge they take in its tail.", "The rest of the states lies in shells that aren't named, such as most elements' outer s, or in no orbital, as between the atoms. Most metals' empty p shells aren't projected on, so their neighbours' counts and shares take in part of that weight.", "The empty d shell of Ca is projected on for the shares, and not for the counts.", "The d shell of Ca is wide enough to take in part of the neighbours' states, so its weight at the Fermi level can be too high."], "caution": "The crystal's structure or ground state is in some doubt; see the notes after the results.", "structure": {"cell": {"a": 4.141, "c": 10.623}, "sites": [["Ca", "2g", 0, 0.5, 0.2456], ["Ni", "1a", 0, 0, 0], ["Pd", "1b", 0.5, 0.5, 0], ["Pd", "2g", 0, 0.5, 0.6401], ["Ga", "1c", 0.5, 0.5, 0.5], ["Ga", "1d", 0, 0, 0.5], ["Ga", "2g", 0, 0.5, 0.8767]], "relaxed_in": "r²SCAN", "starting_structure": "a calculated one from the Alexandria database"}, "values": {"filled_shells": {"Ni 3d": {"electrons_per_atom": 8.9, "centre_eV": -1.79, "lower_mark_eV": -2.8, "upper_mark_eV": -1.1}, "Pd 4d": {"electrons_per_atom": 9.3, "centre_eV": -3.64, "lower_mark_eV": -4.9, "upper_mark_eV": -2.3}, "Ga 4s": {"electrons_per_atom": 1.3, "centre_eV": -6.58, "lower_mark_eV": -8.8, "upper_mark_eV": -1.6}, "Ga 4p": {"electrons_per_atom": 2.4, "centre_eV": -2.92, "lower_mark_eV": -6.2, "upper_mark_eV": -0.4}}, "states_at_the_fermi_level_per_eV_per_atom": 0.57, "mean_states_per_eV_per_atom_in_ranges_from_the_fermi_level": {"−1.5 to 0 eV": 0.47, "−0.3 to 0 eV": 0.48, "0 to 0.3 eV": 0.56, "0 to 1.5 eV": 0.46}, "shares_at_the_fermi_level_percent": {"Ga 4p": 43, "Ca 3d": 16, "Pd 4d": 15, "Ni 3d": 13, "Ga 4s": 5, "the rest": 8}, "states_at_the_fermi_level_per_eV_per_atom_of_its_element": {"Ca 3d": 0.45, "Ni 3d": 0.75, "Pd 4d": 0.29, "Ga 4s": 0.069, "Ga 4p": 0.62}}, "ground_state": {"method": "r²SCAN", "program": "our DFT code", "energy_above_hull_meV_per_atom": 44, "magnetic_order": "ferromagnetic", "kind_of_order_is_decided_in_this_method": false}, "notes_on_the_results": {"notes": ["Within 1.5 eV of the Fermi level the density of states, per eV and atom and averaged over about 0.1 eV, is highest (1.03) at the lower end of that range. Within 1.5 eV of the Fermi level it is lowest (0.35) at −0.85 eV.", "The remaining notes are on the crystal's structure and ground state.", "The magnetic order is undecided, since the lowest states are too close to rank with confidence. DFT often gives a metal weak moments that the real one lacks, so this one's may not be real."]}, "run_times": {"this_property": ["Our DFT code, r²SCAN single point with density of states, 4 runs (10 atoms, 1,792-point k-mesh for the density of states, spin-polarised): from 93 s (324 k-points) to 2.3 min (845 k-points) on 16 vCPUs (AMD EPYC), summing to 7.6 min.", "Of these, the runs added for the analysis of the shells (methods run: r²SCAN) used 61 vCPU-minutes.", "Of these, the runs added for the analysis of the Fermi level (methods run: r²SCAN) used 61 vCPU-minutes.", "A calculation may also rest on runs that weren't added for it."]}}